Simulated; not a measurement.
{"formula": "YScCu10", "space_group": "Pmmm", "property": "relaxed structure and formation energy", "method": {"name": "r²SCAN", "program": "dft", "known_error": "On alloys and other crystals with few anions or none in our tests, it missed measured formation enthalpies by 0.05 eV per atom and volumes by 1.5% on average. Its competing phases and elements may have used any of our builds. Put on one zero, their energies agreed within 0.13 meV per atom in nine of ten, but about one magnetic run in fifty ended in another state."}, "notes": ["A learned potential took the relaxation's first steps, and DFT finished it. No distortion of lower symmetry was looked for, except any that an order of spins or orbitals brings, so the crystal may be unstable against one.", "The hull is built from a list of measured and predicted phases of these elements, in the same method. Most of those were relaxed by a learned potential and then loosely by DFT, which in a few left the potential's cell as it was.", "In our tests the cohesive energies of 22 transition metals missed by 0.4 eV per atom on average, and a compound carries its elements' errors in proportion.", "The states at the Fermi level are averaged over about 0.1 eV.", "A label such as Cu1 counts that element's sites, in the structure's order.", "The formation energy is relative to hcp Y (ferromagnetic in r²SCAN, unlike the real metal; the moments lower that metal by about 40 meV per Y atom), hcp Sc (ferromagnetic in r²SCAN, unlike the real metal; the moments lower that metal by about 40 meV per Sc atom) and fcc Cu.", "Our list of phases has no other structure of this formula, so none was compared."], "structure": {"cell": {"a": 4.045, "b": 4.914, "c": 8.514}, "sites": [["Y", "1a", 0, 0, 0], ["Sc", "1g", 0, 0.5, 0.5], ["Cu", "1d", 0.5, 0, 0.5], ["Cu", "1f", 0.5, 0.5, 0], ["Cu", "2q", 0, 0, 0.3398], ["Cu", "2r", 0, 0.5, 0.1748], ["Cu", "4v", 0.5, 0.2516, 0.254]], "relaxed_in": "r²SCAN", "before_relaxation": {"source": "a calculated one from the Alexandria database", "space_group": "Pmmm", "cell": {"a": 4.101, "b": 4.977, "c": 8.576}, "sites": [["Y", "1a", 0, 0, 0], ["Sc", "1g", 0, 0.5, 0.5], ["Cu", "1d", 0.5, 0, 0.5], ["Cu", "1f", 0.5, 0.5, 0], ["Cu", "2q", 0, 0, 0.3399], ["Cu", "2r", 0, 0.5, 0.175], ["Cu", "4v", 0.5, 0.2515, 0.2536]]}}, "values": {"formation_energy_eV_per_atom": -0.164, "energy_above_hull_meV_per_atom": 16, "cohesive_energy_eV_per_atom": 4.09, "band_gap_eV": 0.0, "states_at_fermi_level_per_eV_per_atom": 0.49, "unenhanced_sommerfeld_coefficient_mJ_per_K2_per_mol_of_atoms": 1.16, "density_g_per_cm3": 7.55, "volume_Å3_per_atom": 14.1, "magnetic_order": "none", "dimensions_of_bonding": 3, "is_polar": false, "nearest_neighbours_Å": {"Cu–Cu": 2.43, "Sc–Cu": 2.77, "Y–Cu": 2.87}, "neighbours": {"Y": "18 Cu at 2.87 to 3.21 Å", "Sc": "18 Cu (6 at 2.77 to 2.81 and 12 at 3.16 to 3.18 Å)", "Cu1": "8 Cu (4 at 2.43 and 4 at 2.44 Å) and 4 Sc at 3.18 Å [distorted icosahedron]", "Cu2": "8 Cu (4 at 2.48 and 4 at 2.51 Å) and 4 Y at 3.18 Å [icosahedron]", "Cu3": "9 Cu at 2.44 to 2.83 Å, 2 Sc at 2.81 Å and 1 Y at 2.89 Å", "Cu4": "9 Cu (6 at 2.46 to 2.51 and 3 at 2.83 to 2.98 Å), 1 Sc at 2.77 Å and 2 Y at 2.87 Å", "Cu5": "8 Cu at 2.43 to 2.48 Å, 2 Sc at 3.16 Å and 2 Y at 3.21 Å [icosahedron]"}, "lowest_mixture_of_other_formulas": [{"formula": "ScCu5", "space_group": "F-43m", "share_of_atoms": 0.5, "formation_energy_eV_per_atom": -0.166, "structure_is_by_analogy": true}, {"formula": "YCu5", "space_group": "P6/mmm", "share_of_atoms": 0.5, "formation_energy_eV_per_atom": -0.194, "structure_is_from": "the Materials Project"}], "energy_above_that_mixture_meV_per_atom": 16}, "notes_on_the_results": {"notes": ["The relaxed crystal is itself among the listed phases, one from Alexandria.", "No lower state came from starting with parallel spins."]}, "run_times": {"relaxation_and_ground_state": ["The learned potential PET-MAD, first guess at the structure, which DFT may not use (12 atoms): 10 s on 4 vCPUs (AMD EPYC).", "r²SCAN single point, 5 runs (12 atoms): from 7 s (180 k-points, light settings) to 16 s (504 k-points) on 4 vCPUs (AMD EPYC), summing to 66 s.", "r²SCAN relaxation (12 atoms, 252 k-points, 4 steps): 10 s on 16 vCPUs (AMD EPYC).", "r²SCAN single point with band energies (12 atoms, 252 k-points, bands at 236 k-points): 12 s on 16 vCPUs (AMD EPYC).", "Together these used 11 vCPU-minutes."]}}